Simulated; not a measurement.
{"property": "binding energies and charge levels of a defect pair", "host": "germanium", "formula": "Ge", "space_group": "Fd-3m", "defect": "Bi on a site of Ge next to S on a site of Ge", "symbol": "Bi_Ge–S_Ge", "method": "The defects' values and the gaps are calculated by DFT, and not measured. The main ones are the hybrid HSE06's, with r²SCAN's beside them where those were obtained. The program is the DFT code, a plane-wave PAW code, at 420 eV, with one mean-value k-point in each supercell. In every functional the cell is held at r²SCAN's lattice, and the host's sites and the distances between them are r²SCAN's. At each charge r²SCAN relaxed many starts in the small cell (sites, bonds made or broken, spins and random moves), and the best of those in the main cell. HSE06 then relaxed the best few at the charges that might be stable, with further starts where a carrier might settle on one atom. In the main cell the lowest states' energies add r²SCAN's change from that k-point to a 2×2×2 mesh. Charged cells have Kumagai and Oba's correction (Phys. Rev. B 89, 195205), by our own code, with the static permittivity. Band edges are the perfect crystal's in the same functional, a hybrid's from a coarse mesh plus r²SCAN's change to a fine one, and they aren't shifted to the measured gap. As a check of the size, r²SCAN's lowest structures were relaxed again in the large cell. There is no spin–orbit coupling, dispersion term or vibrational energy. Each run's spin is collinear and fixed. Open shells with no net spin were tried only on dangling bonds in a covalent crystal, or where some moments had turned over by themselves. Holes on separate anions were mostly tried only with parallel spins, so their net spin is undecided.", "known_error": "Against 60 measured levels of pairs, most of them in Si and none a deep one in an oxide, this method's HSE06 missed by 0.09 eV on average and by at most 0.42, so close levels or spins may be in the wrong order, and 14 of the 60 came out metastable or at or beyond a band's edge. Against 18 measured binding energies HSE06 missed by 0.21 eV on average and by at most 0.74, nearly always binding too strongly. Other functionals' values weren't checked against measurements. Levels in wide-gap oxides and nitrides are probably less sure, since they move with the share of exact exchange. The large cell moved about 95% of r²SCAN's levels and bindings by 0.09 eV or less, though it tends to move a layered host's further. Searching 61 defects again, with three times the random moves, found a lower state in HSE06 for 5 of them, by 0.2 to 0.5 eV, and at 7 of 183 stable charges.", "definitions": "The two parts are nearest neighbours of their kinds of site, and an interstitial lies beside its partner or on an atom beside it. A binding energy is the separate parts' energy less the pair's, so it's positive where they attract. At a fixed charge the parts share it in the cheapest way that their counted states allow, which may leave a hole (h⁺) or an electron (e⁻) to the crystal. At a given Fermi level each has its own stable charge, and electrons come and go at that level. A neutral defect is the lowest of its neutral state and its charged ones with their carriers given to the crystal, at the band's edge or self-trapped. Each charge has the lowest sites, shape and spin that were found for it, so a level may join states on unlike sites. Levels are thermodynamic. Stable charges, structures and unlabelled values are HSE06's. A level at or just beyond an edge is of a localised state, and may lie inside the real gap, above all where HSE06's is too narrow. Another functional's values are for the same charges, from its own valence band, and may lie outside its own gap. They're left out where no such state was obtained in it, or its lowest isn't counted. A state isn't counted if a carrier has over 30% of its weight spread on the far half of the atoms, so shallow, hydrogen-like levels are missing, and such a donor or acceptor shows as charged across the gap. Nor is one in which the host breaks down at an extreme charge, by joining its anions with more holes than the parts bring or by further atoms leaving their sites, though most that have a milder charge's shape do count, as do most pairs with v_O at +2. Such states weren't searched in full. A state's energy is its cell's less the perfect cell's, with its electrons exchanged at the valence band's top and no reservoir for its atoms. Its nearest atoms are in Å from its middle. An atom's moment is the spin in its share of the cell, which can be a neighbour's dangling bond's. A small v is a vacancy.", "notes_with_values_in_HSE06_unless_they_name_another_method": ["Some of these results are doubtful; see the notes after them."], "band_gap_eV": {"HSE06": 0.75, "r2SCAN": 0.35}, "binding_energies": {"at_fixed_charge": [{"reaction": "Bi_Ge(+1) + S_Ge(0) → Bi_Ge–S_Ge(+1)", "binding_eV": {"HSE06": 1.24, "r2SCAN": 1.15, "r2SCAN_in_the_large_cell": 1.33}}, {"reaction": "Bi_Ge(+1) + S_Ge(0) + 2 e⁻ → Bi_Ge–S_Ge(-1)", "binding_eV": {"HSE06": 1.35}}], "by_fermi_level_in_HSE06": [{"fermi_level": "the valence band's top", "reaction": "Bi_Ge(+1) + S_Ge(+2) + 2 e⁻ → Bi_Ge–S_Ge(+1)", "binding_eV": {"HSE06": 0.49}}, {"fermi_level": "mid-gap", "reaction": "Bi_Ge(+1) + S_Ge(+1) + e⁻ → Bi_Ge–S_Ge(+1)", "binding_eV": {"HSE06": 1.16}}, {"fermi_level": "the conduction band's bottom", "reaction": "Bi_Ge(+1) + S_Ge(0) + 2 e⁻ → Bi_Ge–S_Ge(-1)", "binding_eV": {"HSE06": 1.35}}], "between_neutral_defects_in_HSE06": {"binding_eV": {"HSE06": 1.28}, "with_their_carriers_in_the_crystal": ["Bi_Ge(+1)"]}}, "stable_charges_in_HSE06": [1, -1], "charge_transition_levels": [{"transition": "(+1/-1)", "above_valence_band_eV": {"HSE06": 0.69, "r2SCAN": 0.48, "r2SCAN_in_the_large_cell": 0.49}, "below_conduction_band_in_HSE06_eV": 0.05}], "levels_of_metastable_charges_between": [{"transition": "(+1/0)", "above_valence_band_eV": {"HSE06": 0.7}, "below_conduction_band_in_HSE06_eV": 0.05}, {"transition": "(0/-1)", "above_valence_band_eV": {"HSE06": 0.68}, "below_conduction_band_in_HSE06_eV": 0.06}], "parts_alone": {"Bi_Ge": {"stable_charges_in_HSE06": [1], "charge_transition_levels": []}, "S_Ge": {"stable_charges_in_HSE06": [2, 1, 0], "charge_transition_levels": [{"transition": "(+2/+1)", "above_valence_band_eV": {"HSE06": 0.29, "r2SCAN": 0.04, "r2SCAN_in_the_large_cell": 0.1}, "below_conduction_band_in_HSE06_eV": 0.46}, {"transition": "(+1/0)", "above_valence_band_eV": {"HSE06": 0.45, "r2SCAN": 0.27, "r2SCAN_in_the_large_cell": 0.4}, "below_conduction_band_in_HSE06_eV": 0.3}]}}, "states": [{"method": "HSE06, with r²SCAN's change to the finer mesh in its energy", "charge": 1, "stable_for_fermi_levels_eV": [0.0, 0.69], "net_spin_μB": 0, "structure": "One S lies between the sites, with 3 Ge at 2.40 Å. One Bi lies 0.32 Å from a 4-fold site of Ge, with 3 Ge at 2.69 Å and 1 S at 3.24 Å. A 4-fold site of Ge is empty, 1.10 Å from the S and 2.14 Å from the Bi. Those two atoms are 3.24 Å apart.", "energy_eV": {"HSE06": -4709.827}, "of_which_Kumagai_Oba_correction_eV": 0.093, "nearest_atoms": ["S 0.83 -0.83 0.83", "Bi -1.04 1.03 -1.03", "Ge -1.21 -1.72 1.72", "Ge 1.73 -1.72 -1.21", "Ge 1.73 1.21 1.72", "Ge -2.72 -0.20 -2.73", "Ge -2.72 2.73 0.20", "Ge 0.20 2.73 -2.73", "Ge 3.12 -3.12 0.23", "Ge 3.12 -0.23 3.12", "Ge 0.23 -3.12 3.12"]}, {"method": "HSE06, with r²SCAN's change to the finer mesh in its energy", "charge": 0, "stable_for_fermi_levels_eV": null, "net_spin_μB": 1, "structure": "One S lies between the sites, with 3 Ge at 2.31 to 2.69 Å. One Bi lies 0.43 Å from a 4-fold site of Ge, with 3 Ge at 2.70 to 2.73 Å and 1 S at 3.22 Å. A 4-fold site of Ge is empty, 1.20 Å from the S and 2.04 Å from the Bi. Those two atoms are 3.22 Å apart. Its largest moments, in μB, are 0.35 on Ge and 0.13 on S.", "energy_eV": {"HSE06": -4709.124}, "of_which_Kumagai_Oba_correction_eV": 0}, {"method": "HSE06, with r²SCAN's change to the finer mesh in its energy", "charge": -1, "stable_for_fermi_levels_eV": [0.69, 0.75], "net_spin_μB": 0, "structure": "One S lies between the sites, with 3 Ge at 2.27 to 2.86 Å. One Bi lies 0.59 Å from a 4-fold site of Ge, with 4 Ge at 2.71 to 3.18 Å and 1 S at 3.21 Å. A 4-fold site of Ge is empty, 1.36 Å from the S and 1.89 Å from the Bi. Those two atoms are 3.21 Å apart.", "energy_eV": {"HSE06": -4708.44}, "of_which_Kumagai_Oba_correction_eV": 0.04, "nearest_atoms": ["S 0.67 1.18 -0.67", "Bi -0.85 -1.19 0.85", "Ge 1.65 1.70 1.31", "Ge -1.31 1.70 -1.65", "Ge 1.39 -1.49 -1.39", "Ge -2.67 -2.90 -0.23", "Ge 0.22 -2.90 2.67", "Ge -2.65 -0.02 2.65", "Ge 3.12 2.98 -0.18", "Ge 0.18 2.98 -3.12", "Ge 2.88 -0.09 -2.88", "Ge 1.61 4.30 -1.61"], "next_state_found": {"method": "HSE06, with r²SCAN's change to the finer mesh in its energy", "higher_by_eV": {"HSE06": 0.14}, "net_spin_μB": 0, "structure": "One S lies between the sites, with 4 Ge at 2.26 to 2.92 Å and 1 Bi at 2.94 Å. One Bi lies 0.46 Å from a 4-fold site of Ge, with 4 Ge at 2.70 to 3.25 Å and 1 S at 2.94 Å. A 4-fold site of Ge is empty, 1.61 Å from the S and 2.05 Å from the Bi. Those two atoms are 2.94 Å apart."}}, {"method": "HSE06, with r²SCAN's change to the finer mesh in its energy", "charge": -2, "stable_for_fermi_levels_eV": null, "net_spin_μB": 1, "structure": "One Ge lies between the sites, with 1 S at 2.22 Å and 3 Ge at 2.44 to 2.71 Å. One Bi lies 0.55 Å from a 4-fold site of Ge, with 5 Ge at 2.72 to 3.32 Å and 1 S at 3.15 Å. One S lies between the sites, with 3 Ge at 2.22 to 2.84 Å. A 4-fold site of Ge is empty, 2.23 Å from the Ge, 1.91 Å from the Bi and 2.14 Å from the S. A 4-fold site of Ge is empty, 1.05 Å from the Ge, 3.62 Å from the Bi and 1.49 Å from the S. The two empty sites are 2.46 Å apart. Its largest moments, in μB, are 0.16 on Ge and 0.12 on Ge.", "energy_eV": {"HSE06": -4707.186}, "of_which_Kumagai_Oba_correction_eV": 0.211}], "search": {"charges_tried": [-3, -2, -1, 0, 1, 2, 3, 4, 5], "r2SCAN_relaxations_in_the_small_cell": 468, "r2SCAN_relaxations_in_the_main_cell": 32, "HSE06_relaxations": 11}, "host_crystal": {"lattice": "relaxed in r²SCAN", "primitive_cell_Å": ["0.0000 2.8377 -2.8377", "-2.8373 -2.8377 0.0000", "0.0000 2.8377 2.8377"], "atoms_Å": ["Ge -2.1280 0.7094 -2.1283", "Ge -0.7093 2.1283 2.1283"], "static_permittivity_in_r2SCAN_xx_yy_zz": [17.6, 17.6, 17.6], "supercells": {"small": {"atoms": 64, "nearest_image_Å": 11.3}, "main": {"atoms": 216, "nearest_image_Å": 17.0, "matrix": [[3, 6, 3], [3, 0, 3], [3, 0, -3]], "k_point": [0.23, -0.23, -0.25]}, "large": {"atoms": 440, "nearest_image_Å": 23.7}}}, "notes_on_the_results": {"notes_with_values_in_HSE06_unless_they_name_another_method": ["Bi_Ge–S_Ge(0) has a state whose carrier is too diffuse for this cell (33% of it is on the far half of the atoms), which isn't counted. As the cell gives it, it would be stable by up to 0.10 eV, so a level near that band may be missing."]}, "run_times": ["search of many r²SCAN relaxations, four at a time, in the small cell, 13 runs (64 atoms): 700 to 3,189 s each on 16 vCPUs (AMD EPYC).", "r²SCAN relaxation, in the main cell: 79 s on 32 vCPUs (AMD EPYC).", "r²SCAN relaxation, in the main cell, 32 runs: 6 to 22 s each on one H100.", "HSE06 band edges, in the primitive cell (2 atoms): 10 s on 32 vCPUs (AMD EPYC).", "r²SCAN band edges, in the primitive cell, 2 runs (2 atoms): 6 to 20 s each on 32 vCPUs (AMD EPYC).", "HSE06 relaxation, in the main cell, 12 runs: 16 to 57 s each on one H100.", "r²SCAN single point, in the main cell on 2×2×2 k-points: 239 s on 32 vCPUs (AMD EPYC).", "r²SCAN single point, in the main cell on 2×2×2 k-points, 16 runs: 11 to 20 s each on one H100.", "r²SCAN single point, in the main cell, 6 runs: 5 to 8 s each on one H100.", "r²SCAN relaxation, in the large cell, 4 runs: 14 to 45 s each on one H100."]}